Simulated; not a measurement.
{"series": "Core levels after adsorption of the methylaluminium chlorides on hydroxylated monoclinic ZrO₂(-111), with 4.5 bridging OH per nm²", "what_changes": "the number of Cl", "about": "These values are gathered from the members' own records, and the series may have further members that aren't given here. A pair of members is compared in the methods that have both. The methods disagree on it if two put it in opposite orders, each by more than any stated margin, and it's otherwise too close to tell if one is within that margin. Signs are counted likewise. A percentage is null where the mean size is within the margin. Agreement between methods doesn't show that they're right.", "quantities": [{"quantity": "Al 2p3/2 binding energy from the clean face's vacuum level, in eV", "methods_and_checks": ["Plane-wave PAW DFT in VASP 6.6.1, as the difference of total energies with and without a core hole, corrected on a surface for the hole's periodic images. Each functional takes the same structure, which r²SCAN+rVV10 in our DFT code relaxed, mostly from a learned potential's proposal. Each element's binding energies are tied to one measured line, so the functionals' agreement on their size shows little, and it's their changes between members that test them. The runs have a frozen core, and on our test molecules r²SCAN's 2p shifts of Al, Si, P and S were on average 6 to 7% larger than all-electron PySCF's, by up to 0.6 eV, and some metals' were off by as large a share or more. A small shift whose initial- and final-state parts nearly cancel can be off by a larger one. A member with unlike atoms of an element gives the sort that its note names. Unless the quantity names an element, that atom can be of another element from one member to the next, as the one that binds comes first. Outside metals each face has its own zero, its vacuum level, so a change of binding energy between faces includes that of their potentials, and spectra wouldn't show it as it stands. Members can differ in their site and coverage, and their own records have the known errors."], "members": [{"member": "AlMe2Cl", "note": "2p3/2 of Al in AlMe2Cl, bonded to 2 C and Cl, and to 2 O of the surface; its own record has a doubt; its sort is unchecked against measurements", "r²SCAN": 77.74, "HSE06": 77.7, "PBEsol": 77.61}, {"member": "AlCl3", "note": "2p3/2 of Al in AlCl3, bonded to 3 Cl, and to 2 O of the surface; its sort is unchecked against measurements", "r²SCAN": 79.29, "HSE06": 79.27, "PBEsol": 79.03}], "agreement": {"margin": 0.1, "all methods": {"on_each_member's_sign": {"agree": 2, "disagree": 0}, "on_each_pair's_order": {"agree": 1, "disagree": 0}}, "HSE06 against r²SCAN": {"on_each_member's_sign": {"agree": 2, "disagree": 0}, "on_each_pair's_order": {"agree": 1, "disagree": 0}, "mean_difference": -0.03, "mean_absolute_difference_as_percent_of_the_mean_size": 0.0, "mean_absolute_difference_in_changes_between_members_as_percent_of_their_mean_size": 1.3}, "PBEsol against r²SCAN": {"on_each_member's_sign": {"agree": 2, "disagree": 0}, "on_each_pair's_order": {"agree": 1, "disagree": 0}, "mean_difference": -0.195, "mean_absolute_difference_as_percent_of_the_mean_size": 0.2, "mean_absolute_difference_in_changes_between_members_as_percent_of_their_mean_size": 8.4}}}, {"quantity": "shift of the named atom's line from the free molecule's, in eV", "methods_and_checks": ["Plane-wave PAW DFT in VASP 6.6.1, as the difference of total energies with and without a core hole, corrected on a surface for the hole's periodic images. Each functional takes the same structure, which r²SCAN+rVV10 in our DFT code relaxed, mostly from a learned potential's proposal. Each element's binding energies are tied to one measured line, so the functionals' agreement on their size shows little, and it's their changes between members that test them. The runs have a frozen core, and on our test molecules r²SCAN's 2p shifts of Al, Si, P and S were on average 6 to 7% larger than all-electron PySCF's, by up to 0.6 eV, and some metals' were off by as large a share or more. A small shift whose initial- and final-state parts nearly cancel can be off by a larger one. A member with unlike atoms of an element gives the sort that its note names. Unless the quantity names an element, that atom can be of another element from one member to the next, as the one that binds comes first. Outside metals each face has its own zero, its vacuum level, so a change of binding energy between faces includes that of their potentials, and spectra wouldn't show it as it stands. Members can differ in their site and coverage, and their own records have the known errors."], "members": [{"member": "AlMe2Cl", "note": "2p3/2 of Al in AlMe2Cl, bonded to 2 C and Cl, and to 2 O of the surface; counted from free AlMe2Cl's Al bonded to 2 C and Cl; its own record has a doubt; its sort is unchecked against measurements", "r²SCAN": -2.71, "HSE06": -2.73, "PBEsol": -2.76}, {"member": "AlCl3", "note": "2p3/2 of Al in AlCl3, bonded to 3 Cl, and to 2 O of the surface; counted from free AlCl3's Al bonded to 3 Cl; its sort is unchecked against measurements", "r²SCAN": -3.35, "HSE06": -3.37, "PBEsol": -3.38}], "agreement": {"margin": 0.1, "all methods": {"on_each_member's_sign": {"agree": 2, "disagree": 0}, "on_each_pair's_order": {"agree": 1, "disagree": 0}}, "HSE06 against r²SCAN": {"on_each_member's_sign": {"agree": 2, "disagree": 0}, "on_each_pair's_order": {"agree": 1, "disagree": 0}, "mean_difference": -0.02, "mean_absolute_difference_as_percent_of_the_mean_size": 0.7, "mean_absolute_difference_in_changes_between_members_as_percent_of_their_mean_size": 0.0}, "PBEsol against r²SCAN": {"on_each_member's_sign": {"agree": 2, "disagree": 0}, "on_each_pair's_order": {"agree": 1, "disagree": 0}, "mean_difference": -0.04, "mean_absolute_difference_as_percent_of_the_mean_size": 1.3, "mean_absolute_difference_in_changes_between_members_as_percent_of_their_mean_size": 3.1}}}, {"quantity": "Cl 2p3/2 binding energy from the clean face's vacuum level, in eV", "methods_and_checks": ["Plane-wave PAW DFT in VASP 6.6.1, as the difference of total energies with and without a core hole, corrected on a surface for the hole's periodic images. Each functional takes the same structure, which r²SCAN+rVV10 in our DFT code relaxed, mostly from a learned potential's proposal. Each element's binding energies are tied to one measured line, so the functionals' agreement on their size shows little, and it's their changes between members that test them. The runs have a frozen core, and on our test molecules r²SCAN's 2p shifts of Al, Si, P and S were on average 6 to 7% larger than all-electron PySCF's, by up to 0.6 eV, and some metals' were off by as large a share or more. A small shift whose initial- and final-state parts nearly cancel can be off by a larger one. A member with unlike atoms of an element gives the sort that its note names. Unless the quantity names an element, that atom can be of another element from one member to the next, as the one that binds comes first. Outside metals each face has its own zero, its vacuum level, so a change of binding energy between faces includes that of their potentials, and spectra wouldn't show it as it stands. Members can differ in their site and coverage, and their own records have the known errors."], "members": [{"member": "AlMe2Cl", "note": "2p3/2 of Cl in AlMe2Cl, bonded to Al, and to Zr of the surface; its own record has a doubt; its sort is unchecked against measurements", "r²SCAN": 202.7, "HSE06": 202.68, "PBEsol": 202.78}, {"member": "AlCl3", "note": "2p3/2 of Cl in AlCl3, bonded to Al, and to Zr of the surface; the mean of 1 at 203.52 and 1 at 203.87 in r²SCAN; its sort is unchecked against measurements", "r²SCAN": 203.69, "HSE06": 203.7, "PBEsol": 203.71}], "agreement": {"margin": 0.1, "all methods": {"on_each_member's_sign": {"agree": 2, "disagree": 0}, "on_each_pair's_order": {"agree": 1, "disagree": 0}}, "HSE06 against r²SCAN": {"on_each_member's_sign": {"agree": 2, "disagree": 0}, "on_each_pair's_order": {"agree": 1, "disagree": 0}, "mean_difference": -0.005, "mean_absolute_difference_as_percent_of_the_mean_size": 0.0, "mean_absolute_difference_in_changes_between_members_as_percent_of_their_mean_size": 3.0}, "PBEsol against r²SCAN": {"on_each_member's_sign": {"agree": 2, "disagree": 0}, "on_each_pair's_order": {"agree": 1, "disagree": 0}, "mean_difference": 0.05, "mean_absolute_difference_as_percent_of_the_mean_size": 0.0, "mean_absolute_difference_in_changes_between_members_as_percent_of_their_mean_size": 6.1}}}, {"quantity": "shift from the substrate's own line, of a surface atom that the species has changed, in eV", "methods_and_checks": ["Plane-wave PAW DFT in VASP 6.6.1, as the difference of total energies with and without a core hole, corrected on a surface for the hole's periodic images. Each functional takes the same structure, which r²SCAN+rVV10 in our DFT code relaxed, mostly from a learned potential's proposal. Each element's binding energies are tied to one measured line, so the functionals' agreement on their size shows little, and it's their changes between members that test them. The runs have a frozen core, and on our test molecules r²SCAN's 2p shifts of Al, Si, P and S were on average 6 to 7% larger than all-electron PySCF's, by up to 0.6 eV, and some metals' were off by as large a share or more. A small shift whose initial- and final-state parts nearly cancel can be off by a larger one. A member with unlike atoms of an element gives the sort that its note names. Unless the quantity names an element, that atom can be of another element from one member to the next, as the one that binds comes first. Outside metals each face has its own zero, its vacuum level, so a change of binding energy between faces includes that of their potentials, and spectra wouldn't show it as it stands. Members can differ in their site and coverage, and their own records have the known errors."], "members": [{"member": "AlMe2Cl", "note": "3d5/2 of surface Zr bonded to 6 O, and to Cl of the species; its own record has a doubt; its sort is unchecked against measurements", "r²SCAN": 0.13, "HSE06": 0.14, "PBEsol": 0.13}, {"member": "AlCl3", "note": "3d5/2 of surface Zr bonded to 6 O, and to Cl of the species; its sort is unchecked against measurements", "r²SCAN": 0.05, "HSE06": 0.05, "PBEsol": 0.05}], "agreement": {"margin": 0.1, "all methods": {"on_each_member's_sign": {"agree": 1, "disagree": 0, "too_close_to_tell": 1}, "on_each_pair's_order": {"agree": 0, "disagree": 0, "too_close_to_tell": 1}}, "HSE06 against r²SCAN": {"on_each_member's_sign": {"agree": 1, "disagree": 0, "too_close_to_tell": 1}, "on_each_pair's_order": {"agree": 0, "disagree": 0, "too_close_to_tell": 1}, "mean_difference": 0.005, "mean_absolute_difference_as_percent_of_the_mean_size": null, "mean_absolute_difference_in_changes_between_members_as_percent_of_their_mean_size": null}, "PBEsol against r²SCAN": {"on_each_member's_sign": {"agree": 1, "disagree": 0, "too_close_to_tell": 1}, "on_each_pair's_order": {"agree": 0, "disagree": 0, "too_close_to_tell": 1}, "mean_difference": 0.0, "mean_absolute_difference_as_percent_of_the_mean_size": null, "mean_absolute_difference_in_changes_between_members_as_percent_of_their_mean_size": null}}}]}